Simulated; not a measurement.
{"formula": "ScNiCuIn", "space_group": "F-43m", "property": "relaxed structure and formation energy", "method": {"name": "r²SCAN", "program": "dft", "known_error": "On alloys and other crystals with few anions or none in our tests, it missed measured formation enthalpies by 0.05 eV per atom and volumes by 1.5% on average. Its competing phases and elements may have used any of our builds. Put on one zero, their energies agreed within 0.13 meV per atom in nine of ten, but about one magnetic run in fifty ended in another state."}, "notes": ["A learned potential took the relaxation's first steps, and DFT finished it. No distortion of lower symmetry was looked for, except any that an order of spins or orbitals brings, so the crystal may be unstable against one.", "The hull is built from a list of measured and predicted phases of these elements, in the same method. Most of those were relaxed by a learned potential and then loosely by DFT, which in a few left the potential's cell as it was.", "In our tests the cohesive energies of 22 transition metals missed by 0.4 eV per atom on average, and a compound carries its elements' errors in proportion.", "The states at the Fermi level are averaged over about 0.1 eV.", "The formation energy is relative to hcp Sc (ferromagnetic in r²SCAN, unlike the real metal; the moments lower that metal by about 40 meV per Sc atom), ferromagnetic fcc Ni, fcc Cu and tetragonal In.", "Our list of phases has no other structure of this formula, so none was compared."], "structure": {"cell": {"a": 6.294}, "sites": [["Sc", "4a", 0, 0, 0], ["Ni", "4c", 0.25, 0.25, 0.25], ["Cu", "4d", 0.75, 0.75, 0.75], ["In", "4b", 0.5, 0.5, 0.5]], "relaxed_in": "r²SCAN", "before_relaxation": {"source": "a calculated one from the Open Quantum Materials Database", "space_group": "F-43m", "cell": {"a": 6.337}, "sites": [["Sc", "4a", 0, 0, 0], ["Ni", "4c", 0.25, 0.25, 0.25], ["Cu", "4d", 0.75, 0.75, 0.75], ["In", "4b", 0.5, 0.5, 0.5]]}}, "values": {"formation_energy_eV_per_atom": -0.39, "energy_above_hull_meV_per_atom": 37, "cohesive_energy_eV_per_atom": 4.13, "band_gap_eV": 0.0, "states_at_fermi_level_per_eV_per_atom": 0.57, "unenhanced_sommerfeld_coefficient_mJ_per_K2_per_mol_of_atoms": 1.34, "density_g_per_cm3": 7.51, "volume_Å3_per_atom": 15.58, "magnetic_order": "none", "dimensions_of_bonding": 3, "is_polar": false, "nearest_neighbours_Å": {"Ni–In": 2.73, "Sc–Cu": 2.73, "Sc–Ni": 2.73}, "neighbours": {"Sc": "4 Ni at 2.73 Å, 4 Cu at 2.73 Å and 6 In at 3.15 Å", "Ni": "4 Sc at 2.73 Å, 4 In at 2.73 Å and 6 Cu at 3.15 Å", "Cu": "4 Sc at 2.73 Å, 4 In at 2.73 Å and 6 Ni at 3.15 Å", "In": "4 Ni at 2.73 Å, 4 Cu at 2.73 Å and 6 Sc at 3.15 Å"}, "lowest_mixture_of_other_formulas": [{"formula": "ScCu4In", "space_group": "F-43m", "share_of_atoms": 0.375, "formation_energy_eV_per_atom": -0.3, "structure_is_from": "the Materials Project"}, {"formula": "Sc3Ni2In4", "space_group": "P-6", "share_of_atoms": 0.375, "formation_energy_eV_per_atom": -0.542, "structure_is_from": "our own calculations"}, {"formula": "Sc3Ni8In", "space_group": "R3m", "share_of_atoms": 0.25, "formation_energy_eV_per_atom": -0.445, "structure_is_from": "Alexandria"}], "energy_above_that_mixture_meV_per_atom": 37}, "notes_on_the_results": {"notes": ["No lower state came from starting with parallel or opposed spins."]}, "run_times": {"relaxation_and_ground_state": ["The learned potential PET-OMat, first guess at the structure, which DFT may not use (4 atoms): 7 s on 4 vCPUs (Intel Xeon).", "r²SCAN single point, 7 runs: from 5 s (4 atoms, 8×8×8 k-mesh, light settings) to 20 s (8 atoms, 256 k-points, spin-polarised, light settings) on 4 vCPUs (AMD EPYC), summing to 68 s.", "r²SCAN relaxation, 2 runs (4 atoms): 8 s (9×9×9 k-mesh, 4 steps) and 13 s (15×15×15 k-mesh, 3 steps) on 4 vCPUs (AMD EPYC).", "r²SCAN single point with band energies (4 atoms, 9×9×9 k-mesh, bands at 132 k-points): 10 s on 4 vCPUs (AMD EPYC).", "Together these used 7.1 vCPU-minutes."]}}